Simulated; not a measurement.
{"formula": "SrLaAgSe3", "space_group": "P2_1/m", "property": "band gap", "method": {"name": "HSE06, without phonons or spin–orbit coupling, but for the values that name the coupling", "program": "dft", "known_error": "In our tests on 80 compounds of Cu or Ag, HSE06 missed the measured gap by 0.35 eV on average, and was usually too narrow."}, "notes": ["Coordinates of k are in the reciprocal axes of the conventional cell."], "values": {"band_gap_eV": 1.95, "gap_type": "indirect", "valence_top_at": "Γ", "conduction_bottom_at": "zone-boundary point k = (0, 0, 0.5)", "least_direct_gap_eV": 2.0, "least_direct_gap_at": "Γ", "band_gap_with_spin_orbit_eV": 1.93}, "structure": {"cell": {"a": 7.897, "b": 4.274, "c": 10.053, "beta": 103}, "sites": [["Ag", "2e", 0.0842, 0.25, 0.0858], ["Sr", "2e", 0.2795, 0.25, 0.8094], ["La", "2e", 0.719, 0.25, 0.6463], ["Se", "2e", 0.0147, 0.25, 0.3309], ["Se", "2e", 0.549, 0.25, 0.3485], ["Se", "2e", 0.7191, 0.25, 0.9531]], "relaxed_in": "r²SCAN+rVV10", "starting_structure": "a calculated one from the Open Quantum Materials Database"}, "ground_state": {"method": "r²SCAN+rVV10", "program": "dft", "energy_above_hull_meV_per_atom": 38, "band_gap_eV": 1.52, "magnetic_order": "none"}, "notes_on_the_results": {"notes": ["The gap with spin–orbit coupling is HSE06's, less the 0.02 eV that the coupling takes from the gap in r²SCAN on this structure."]}, "run_times": {"this_property": ["HSE06 single point with band energies (12 atoms, 30 k-points, bands at 3 k-points): 33 s on 16 vCPUs (AMD EPYC).", "r²SCAN single point, 2 runs (12 atoms): 12 s (30 k-points) and 26 s (120 k-points) on 4 vCPUs (AMD EPYC).", "r²SCAN single point with band energies (12 atoms, 30 k-points, bands at 85 k-points): 12 s on 16 vCPUs (AMD EPYC).", "r²SCAN single point with band energies (12 atoms, 30 k-points, bands at 11 k-points): 16 s on 4 vCPUs (AMD EPYC).", "r²SCAN+SOC single point with band energies (12 atoms, 30 k-points, with a search for the band edges over many further k-points): 20 s on 16 vCPUs (AMD EPYC).", "Together these used 21 vCPU-minutes.", "Of these, the runs added for a study of the band edges with spin–orbit coupling (methods run: r²SCAN, r²SCAN+SOC) used 12 vCPU-minutes.", "A calculation may also rest on runs that weren't added for it."]}}